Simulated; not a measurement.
{"formula": "ScZrAs2", "space_group": "P4/mmm", "property": "relaxed structure and formation energy", "method": {"name": "r²SCAN", "program": "dft", "known_error": "On compounds other than oxides and halides in our tests, it missed measured formation enthalpies by 0.06 eV per atom and volumes by 1.6% on average. Its competing phases and elements may have used any of our builds. Put on one zero, their energies agreed within 0.13 meV per atom in nine of ten, but about one magnetic run in fifty ended in another state."}, "notes": ["A learned potential took the relaxation's first steps, and DFT finished it. No distortion of lower symmetry was looked for, except any that an order of spins or orbitals brings, so the crystal may be unstable against one.", "The hull is built from a list of measured and predicted phases of these elements, in the same method. Most of those were relaxed by a learned potential and then loosely by DFT, which in a few left the potential's cell as it was.", "In our tests the cohesive energies of 22 transition metals missed by 0.4 eV per atom on average, and a compound carries its elements' errors in proportion.", "The states at the Fermi level are averaged over about 0.1 eV.", "A label such as As1 counts that element's sites, in the structure's order.", "The formation energy is relative to hcp Sc (ferromagnetic in r²SCAN, unlike the real metal; the moments lower that metal by about 40 meV per Sc atom), ω-Zr (lower in r²SCAN than its usual form) and black As (not its usual form).", "Our list of phases has no other structure of this formula, so none was compared."], "values": {"formation_energy_eV_per_atom": -1.453, "energy_above_hull_meV_per_atom": 16, "cohesive_energy_eV_per_atom": 5.32, "band_gap_eV": 0.0, "states_at_fermi_level_per_eV_per_atom": 0.36, "unenhanced_sommerfeld_coefficient_mJ_per_K2_per_mol_of_atoms": 0.86, "density_g_per_cm3": 5.84, "volume_Å3_per_atom": 20.34, "magnetic_order": "none", "dimensions_of_bonding": 3, "is_polar": false, "nearest_neighbours_Å": {"Sc–As": 2.73, "Zr–As": 2.73}, "neighbours": {"Sc": "6 As at 2.73 Å [ScAs₆ octahedron]", "Zr": "6 As at 2.73 Å [ZrAs₆ octahedron]", "As1": "2 Sc at 2.73 Å and 4 Zr at 2.73 Å", "As2": "2 Zr at 2.73 Å and 4 Sc at 2.73 Å"}, "shortest_distances_of_other_pairs_Å": {"Sc–Zr": 3.86, "Sc–Sc": 3.86, "Zr–Zr": 3.86}, "lowest_mixture_of_other_formulas": [{"formula": "Sc5ZrAs6", "space_group": "C2/m", "share_of_atoms": 0.6, "formation_energy_eV_per_atom": -1.56, "structure_is_from": "Alexandria"}, {"formula": "ZrAs", "space_group": "P6_3/mmc", "share_of_atoms": 0.4, "formation_energy_eV_per_atom": -1.332, "structure_is_from": "the Materials Project"}], "energy_above_that_mixture_meV_per_atom": 16}, "structure": {"cell": {"a": 3.864, "c": 5.45}, "sites": [["Sc", "1a", 0, 0, 0], ["Zr", "1d", 0.5, 0.5, 0.5], ["As", "1b", 0, 0, 0.5], ["As", "1c", 0.5, 0.5, 0]], "relaxed_in": "r²SCAN", "before_relaxation": {"source": "a calculated one from the Alexandria database", "space_group": "P4/mmm", "cell": {"a": 3.869, "c": 5.484}, "sites": [["Sc", "1a", 0, 0, 0], ["Zr", "1d", 0.5, 0.5, 0.5], ["As", "1b", 0, 0, 0.5], ["As", "1c", 0.5, 0.5, 0]]}}, "notes_on_the_results": {"notes": ["Through its 6 As, Sc shares edges with 4 Sc and 8 Zr, and corners with 6 Sc (Sc–As–Sc 180°). Through its 6 As, Zr shares edges with 8 Sc and 4 Zr, and corners with 6 Zr (Zr–As–Zr 180°).", "No lower state came from starting with parallel or opposed spins."]}, "run_times": {"relaxation_and_ground_state": ["The learned potential PET-MAD, first guess at the structure, which DFT may not use (4 atoms): 12 s on 4 vCPUs (AMD EPYC).", "r²SCAN single point, 13 runs: from 7 s (4 atoms, 400 k-points, light settings) to 38 s (8 atoms, 250 k-points, spin-polarised, light settings) on 4 vCPUs (Intel Xeon), summing to 3.8 min.", "r²SCAN relaxation (4 atoms, 490 k-points, 4 steps): 11 s on 4 vCPUs (Intel Xeon).", "r²SCAN relaxation (4 atoms, 2,592 k-points, 4 steps): 12 s on 16 vCPUs (Intel Xeon).", "r²SCAN single point with band energies (4 atoms, 490 k-points, bands at 258 k-points): 12 s on 4 vCPUs (Intel Xeon).", "Together these used 21 vCPU-minutes."]}}